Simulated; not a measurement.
{"formula": "Sr4CoRe2O12", "space_group": "R-3m", "property": "relaxed structure and formation energy", "method": {"name": "r²SCAN+U (U = 2.3 eV on Co)", "program": "dft", "known_error": "On oxides and halides with a U in our tests, it missed measured formation enthalpies by 0.03 eV per atom and volumes by 1% on average. Its competing phases and elements may have used any of our builds. Put on one zero, their energies agreed within 0.13 meV per atom in nine of ten, but about one magnetic run in fifty ended in another state."}, "notes": ["The values with spin–orbit coupling rest on a further run, with no atom moved and the spins started along c. All the others leave it out.", "The hull is built from a list of measured and predicted phases of these elements, in the same method. Most of those were relaxed by a learned potential and then loosely by DFT, which in a few left the potential's cell as it was.", "The energies of the metals with a U, and of O₂, F₂ and Cl₂, each have a shift that is fitted to measured formation enthalpies.", "A label such as Sr1 counts that element's sites, in the structure's order.", "The formation energy is relative to fcc Sr (ferromagnetic in r²SCAN, unlike the real metal; the moments lower that metal by about 8 meV per Sr atom), Co's fitted energy, hcp Re and O₂'s fitted energy.", "Our list of phases has no other structure of this formula, so none was compared.", "Its gap is called direct or indirect in the zone of the magnetic cell, which is twice as large as the crystal's primitive cell and folds its bands.", "In our tests on oxides, the gap in r²SCAN with a U missed measured ones by 0.5 eV on average, and was about as often too wide as too narrow.", "r²SCAN+U can choose the wrong magnetic order, or give one to a crystal that really has none."], "caution": "Some of these results are doubtful; see the notes after them.", "values": {"formation_energy_eV_per_atom": -2.554, "energy_above_hull_meV_per_atom": 0, "band_gap_eV": 1.47, "gap_is_direct": false, "least_direct_gap_eV": 1.53, "density_g_per_cm3": 6.8, "volume_Å3_per_atom": 12.52, "magnetic_order": "antiferromagnetic", "kind_of_order_is_decided_in_this_method": true, "net_moment_μB_per_formula_unit": 0.0, "formation_energy_with_spin_orbit_eV_per_atom": -2.547, "band_gap_with_spin_orbit_eV": 1.43, "dimensions_of_bonding": 3, "is_polar": false, "nearest_neighbours_Å": {"Re–O": 1.83, "Co–O": 2.05, "Sr–O": 2.66}, "neighbours": {"Sr1": "12 O (3 at 2.66, 6 at 2.78 and 3 at 2.92 Å) [SrO₁₂ anticuboctahedron]", "Sr2": "12 O (3 at 2.74, 3 at 2.75 and 6 at 2.77 Å) [SrO₁₂ cuboctahedron]", "Co": "6 O at 2.05 Å [CoO₆ octahedron]", "Re": "6 O (3 at 1.83 and 3 at 1.92 Å) [ReO₆ octahedron, angles 86 to 95°]", "O1": "1 Re at 1.92 Å, 1 Co at 2.05 Å (Re–O–Co 177°) and 4 Sr (1 at 2.75, 2 at 2.77 and 1 at 2.92 Å)", "O2": "1 Re at 1.83 Å and 4 Sr (1 at 2.66, 1 at 2.74 and 2 at 2.78 Å)"}, "shortest_distances_of_other_pairs_Å": {"Sr–Co": 3.39, "Sr–Re": 3.42, "Sr–Sr": 3.69, "Co–Re": 3.97}, "lowest_mixture_of_other_formulas": [{"formula": "Sr5Re2O12", "space_group": "R-3c", "share_of_atoms": 0.75, "formation_energy_eV_per_atom": -2.775, "structure_is_from": "the Materials Project"}, {"formula": "SrRe2O8", "space_group": "R-3", "share_of_atoms": 0.145, "formation_energy_eV_per_atom": -2.3, "structure_is_by_analogy": true}, {"formula": "CoO", "space_group": "P6_3mc", "share_of_atoms": 0.105, "formation_energy_eV_per_atom": -1.233, "structure_is_from": "the Materials Project"}], "energy_above_that_mixture_meV_per_atom": -10}, "structure": {"cell": {"a": 5.54, "c": 26.85}, "sites": [["Sr", "6c", 0, 0, 0.1326], ["Sr", "6c", 0, 0, 0.2918], ["Co", "3a", 0, 0, 0], ["Re", "6c", 0, 0, 0.4209], ["O", "18h", 0.1584, 0.8416, 0.623], ["O", "18h", 0.1623, 0.8377, 0.4564]], "relaxed_in": "r²SCAN+U (U = 2.3 eV on Co)", "before_relaxation": {"source": "a calculated one from the Open Quantum Materials Database", "space_group": "R-3m", "cell": {"a": 5.524, "c": 26.676}, "sites": [["Sr", "6c", 0, 0, 0.1323], ["Sr", "6c", 0, 0, 0.291], ["Co", "3a", 0, 0, 0], ["Re", "6c", 0, 0, 0.4208], ["O", "18h", 0.1614, 0.8386, 0.6237], ["O", "18h", 0.1647, 0.8353, 0.4571]]}}, "notes_on_the_results": {"notes": ["A learned potential took the relaxation's first steps, and DFT finished it. Its relaxation looked for no distortion of lower symmetry, except any that an order of spins or orbitals brings. A separate calculation of its harmonic phonons, in the same method, gave an imaginary mode. That may mean that the crystal would distort at 0 K, but in a metal or a magnet it can also be only an error of that calculation. These values are for the structure as given.", "The lowest orders that were compared lie within 1 meV per magnetic atom of each other, so in this method the crystal would order only below about 10 K, if at all, unless other pairs of spins couple more strongly.", "Through its 12 O, Sr1 shares faces with 7 Sr, 1 Co and 3 Re, and corners with 9 Sr and 3 Re. Through its 12 O, Sr2 shares faces with 7 Sr, 3 Co and 4 Re, and corners with 9 Sr. Through its 6 O, Co shares faces with 8 Sr, and corners with 6 Re. Through its 6 O, Re shares faces with 7 Sr, and corners with 3 Sr and 3 Co.", "The CoO in the mixture lies 4 meV per atom below its usual form, which is in space group Fm-3m (COD 1533087).", "The relaxed crystal is itself among the listed phases, one from our own calculations.", "Occupations of the d shells' natural orbitals, out of 1 for each spin, with U = 2.3 eV on Co: Co, majority 1.00, 0.99 × 4 and minority 0.97 × 2, 0.13 × 2, 0.06.", "The electrons with a U may settle in several states, and this is the lowest that a search found in this cell."]}, "run_times": {"relaxation_and_ground_state": ["r²SCAN+U single point, 8 runs: from 8 s (19 atoms, 32 k-points, light settings) to 27 s (38 atoms, 12 k-points, spin-polarised, light settings) on 4 vCPUs (AMD EPYC), summing to 2.1 min.", "r²SCAN+U single point, 6 runs: from 11 s (19 atoms, 500 k-points) to 47 s (38 atoms, 100 k-points, spin-polarised) on 16 vCPUs (AMD EPYC), summing to 1.9 min.", "r²SCAN+U search for the lowest filling of the orbitals, 2 runs (spin-polarised, light settings): 15 s (38 atoms, 9 k-points) and 2.5 min (19 atoms, 16 k-points) on 4 vCPUs (AMD EPYC).", "r²SCAN+U relaxation, 2 runs (19 atoms): 9 s (196 k-points, 2 steps) and 15 s (32 k-points, spin-polarised, 7 steps) on 16 vCPUs (AMD EPYC).", "r²SCAN+U relaxation (19 atoms, 32 k-points, 8 steps): 20 s on 4 vCPUs (AMD EPYC).", "r²SCAN+U single point with band energies, 3 runs (38 atoms, spin-polarised): from 20 s (12 k-points, bands at 11 k-points) to 88 s (100 k-points, bands at 42 k-points) on 16 vCPUs (AMD EPYC), summing to 2.5 min.", "r²SCAN+U+SOC single point with band energies (38 atoms, 12 k-points, bands at 11 k-points): 3.8 min on 16 vCPUs (AMD EPYC).", "Together these used 2.6 vCPU-hours."]}}